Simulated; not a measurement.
{"fragment": "C", "formula": "C", "covered_by": "Si*, 12 in the cell, or 12.3 a nm²", "face": "CsCl-type RuSi(110)", "about": "Part of a network of reactions for the thermal atomic layer deposition of RuSi on itself. The slab was cut from the crystal at rev-vdW-DF2's lattice (a = 2.931 Å), and is 6.3 Å thick, with its lowest 50% of atoms held and Ru and Si outermost. In rev-vdW-DF2 it had the lowest surface energy of 8 endings of 5 low-index faces that aren't polar, each in its smallest cell, at chemical potentials midway between those of the film's equilibria with its two neighbouring solids. In rev-vdW-DF2's tests of this slab with Cl, CO and an adatom, a finer k-mesh than the energies' moved an energy of adsorption by up to 0.03 eV (1.5%), a wider cell (where the site was the same) by 0.02 eV (1.1%), and more held layers by 0.04 eV (2.2%), where the percentages are of those energies' mean size. The film is taken to be this form of the crystal, though it may grow in another, or be amorphous.", "method": "Plane-wave PAW DFT in our DFT code. rev-vdW-DF2 made the structures and vibrations, from starts that learned potentials proposed, and r²SCAN+rVV10, optB88-vdW and RPBE are single points on those structures. optB88-vdW is close kin to rev-vdW-DF2, so their agreement shows little. RPBE has no dispersion, so it binds large fragments too weakly, to the slab and to each other. A star marks what is adsorbed. Energies are electronic, with no zero-point energy unless they say so. PET-MAD ran with D3 dispersion. The slab is Ru32Si32, with its lowest 32 atoms held, in a cell of 0.97 nm² by 22.5 Å, with a dipole correction. Its k-mesh is 2×2 shifted for structures and 3×3 for energies, which are extrapolated from a Gaussian smearing of 0.2 eV. Each energy had a search for lower electronic states. rev-vdW-DF2's also tested for a magnet, and the other methods have spin only where it found one. In a bond or a structure the slab's atoms are marked (s) and the layer's (l), and z is from the slab's highest atom under the layer alone. Atoms count as bonded within 1.22 times the sum of their covalent radii plus 0.1 Å, and hollows of different stacking aren't told apart. Wavenumbers are with the slab held still, so by the reduced mass the stretch of a bond to one of its atoms is too low, by up to about half where that atom is much the lighter. The layer is held still too, so the stretch of a heavy atom's bond to one of its light atoms can be several times too low. The layer serves as the surface. Its atoms stay near their places in the lowest arrangement found in which all touch the slab, and none of the slab's moves by over about 1.8 Å. Each energy is taken against that layer alone. Whatever the equation names is added to the whole layer. Whether such a layer would form, or last at a process's temperature, isn't tested here.", "the_layer_alone_in_rev-vdW-DF2": {"copies_by_their_bonds": {"Si to 1 Ru and 1 Si": 8, "Si to 2 Ru and 1 Si": 3, "Si to 1 Ru": 1}, "contacts_of_bonding_length_between_copies": {"Si–Si": 17}}, "known_errors": ["Against 9 binding energies of H, O and small molecules on Ru, Rh and Ir, derived from measurements, the mean absolute error was 0.33 eV (29% of the mean size) in rev-vdW-DF2, 0.49 (43%) in r²SCAN+rVV10, 0.33 (29%) in optB88-vdW and 0.29 (25%) in RPBE. In rev-vdW-DF2, all of them were too strong. RPBE's error is mostly that of NH₃ and two alkanes, which it binds too weakly or not at all. In rev-vdW-DF2, 7 differences between them of over 0.2 eV (0.61 on average) were 25% off, and 100% had the right sign. So rev-vdW-DF2 missed our pass mark (0.2 eV and 25%, with differences under 50% off and 85% right in sign). Trends between faces are barely tested. No measured case had a halogen, a precursor or a large ligand, or was on Mo or a compound.", "That check is of clean faces. Among spectators only two values were checked, water's binding among O on Ru and CO's barrier to burning among O on Rh (with 0.44 of a layer, against the measured 0.5), and the mean absolute error was 0.18 eV (20% of the mean size) in rev-vdW-DF2, 0.33 (37%) in r²SCAN+rVV10, 0.18 (21%) in optB88-vdW and 0.27 (30%) in RPBE. These are too few for a pass.", "A lower arrangement may exist. A fragment that is no step's reactant has seldom had such a start.", "Of 161 random states and tops on covered faces, a search twice as long from another seed found one lower by over 0.1 eV for 29 (18%), by 1.12 eV at most, and only a higher one for 25. It found one for 1 of the 2 that had none.", "In 14 random cases with no spin in the narrower cells, VASP's r²SCAN+rVV10 gave the saddles' heights over their two ends within 0.008 eV of this program's on average (1.0% of their mean size), and 0.04 eV at worst."], "search": "The learned potential PET-MAD relaxed 32 starts. Another learned potential relaxed the lowest again, with more starts. DFT relaxed 5 of the proposed structures.", "reaction": "CH4(g) → C* + 2 H2(g)", "its_energy_eV": {"covered": {"rev-vdW-DF2": 1.97, "r²SCAN+rVV10": 2.05, "optB88-vdW": 1.85, "RPBE": 2.35, "range": "0.50 eV, 24% of their mean size (0.20 eV without RPBE)", "signs": "agree"}, "clean": {"rev-vdW-DF2": 2.18, "r²SCAN+rVV10": 2.3, "optB88-vdW": 2.19, "RPBE": 2.74}}, "rise_from_the_clean_face_eV": {"rev-vdW-DF2": -0.22, "r²SCAN+rVV10": -0.25, "optB88-vdW": -0.34, "RPBE": -0.39, "range": "0.17 eV, 57% of their mean size (0.12 eV without RPBE)", "signs": "agree"}, "in_rev-vdW-DF2": {"bonded": "C to 1 Ru and 3 Si", "bonded_on_the_clean_face": "C to 3 Ru and 2 Si", "bonds_to_the_slab_Å": {"C1–Si(l)": [1.81, 1.85], "C1–Si(s)": [1.89], "C1–Ru(s)": [2.53]}, "bader_charge_e": -2.24, "work_function_eV": {"the_layer_alone": 4.5, "with_it": 4.4}, "wavenumbers_cm-1": "257 604 858", "structure_Å": "C1 0.00 0.00 1.98; Si(s) -0.32 -1.23 0.58; Ru(s) -0.97 1.31 0.05; Si(l) 1.82 -0.24 2.16; Si(l) -1.30 1.11 2.57"}, "run_times": ["a search for a fragment's layers with the learned potential PET-MAD (84 atoms): 1,604 s on 16 vCPUs (AMD EPYC).", "anneals by molecular dynamics, and relaxations with a learned potential, and not DFT (76 atoms): 107 s on one shared H100.", "relaxations with a learned potential, and not DFT, 2 runs (76 to 77 atoms): 1 to 10 s each on one shared H100.", "rev-vdW-DF2 relaxation of a slab in our DFT code, 10 runs (76 to 77 atoms): 33 to 200 s each on 16 vCPUs (AMD EPYC, Intel Xeon).", "rev-vdW-DF2 single point on a slab in our DFT code, with a search for lower electronic states, 3 runs (76 to 77 atoms): 46 to 208 s each on 16 vCPUs (AMD EPYC, Intel Xeon).", "a search for a fragment's poses with the learned potential PET-MAD (77 atoms): 76 s on 16 vCPUs (AMD EPYC).", "r²SCAN+rVV10 single point on a slab in our DFT code, with a search for lower electronic states, 2 runs (76 to 77 atoms): 77 to 168 s each on 16 vCPUs (AMD EPYC).", "optB88-vdW single point on a slab in our DFT code, with a search for lower electronic states, 2 runs (76 to 77 atoms): 40 to 48 s each on 16 vCPUs (AMD EPYC).", "RPBE single point on a slab in our DFT code, with a search for lower electronic states, 2 runs (76 to 77 atoms): 28 to 29 s each on 16 vCPUs (AMD EPYC, Intel Xeon).", "rev-vdW-DF2 force constants of an adsorbate by finite differences in our DFT code (77 atoms): 65 s on 16 vCPUs (AMD EPYC)."]}